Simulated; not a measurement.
{"formula": "Ca4Ag2ZnGa", "space_group": "R-3m", "property": "optical response and colour of a metal", "method": {"name": "r²SCAN", "program": "dft", "known_error": "In our tests on 21 metals, its reflectance near 633 nm missed the measured one by 4 percentage points in the median, but by 19 to 28 in copper, TiN and AuAl₂, and in an earlier test by 38 in VN."}, "notes": ["The spectrum is that of independent particles, without local fields or spin–orbit coupling. The free electrons' damping isn't calculated, but taken as 0.1 eV. The transitions between bands are smeared by 0.1 eV, and their lifetimes, which would smooth peaks and dips, are left out.", "A reflectance is a flat surface's at normal incidence, and the colour is that of its mirror reflection in daylight. They and ε are means over polarisations. The film is free-standing and has that mean ε, and the sunlight is AM1.5G. The sphere is far smaller than the wavelength, and a value for a range is a mean over photon energy. The dip is the lowest clear local minimum from 390 to 750 nm, and its place is only rough.", "r²SCAN puts the filled d bands of Ag too high, so any transitions from them begin too low, in a true metal by some tenths of an eV.", "The lowest plasmon is taken as the first energy at which ε₁ rises through zero with an ε₂ under 2, or under 5 if that zero is sharp. The strongest peak of energy loss can lie far higher."], "values": {"unscreened_plasma_energy_of_free_electrons_eV": 4.56, "least_unscreened_plasma_energy_over_polarisations_eV": 4.44, "polarisation_of_plasmon_and_onset": "none, as they are those of the mean ε", "lowest_plasmon_eV": 7.28, "interband_onset_eV": null, "reflectance_percent": {"450 nm": 46, "550 nm": 32, "633 nm": 64, "650 nm": 68}, "permittivity_at_633_nm": {"ε1": -5.0, "ε2": 3.9}, "dip_in_reflectance": {"wavelength_nm": 550, "reflectance_percent": 32}, "interband_ε2": {"0.5 eV": 124, "0.75 eV": 26, "1 eV": 9.3, "1.25 eV": 5.4, "1.5 eV": 4.1, "2 eV": 3.6, "3 eV": 7.6, "5 eV": 4.9}, "plasmonic_quality_−ε1/ε2_at_633_nm": 1.3, "colour_CIELAB": {"L*": 70, "a*": 19, "b*": -5, "C*": 20}, "sunlight_absorbed_by_an_opaque_piece_percent": 30, "daylight_through_a_10_nm_film_percent": 56, "width_of_hyperbolic_range_eV": 0.0, "absorption_of_a_small_sphere_in_water_um2_per_um3": {"400 to 700 nm": 36, "700 to 1350 nm": 4.7}, "mean_interband_ε2_from_800_to_2500_nm": 22}, "structure": {"cell": {"a": 5.183, "c": 25.484}, "sites": [["Ca", "6c", 0, 0, 0.126], ["Ca", "6c", 0, 0, 0.3761], ["Ag", "6c", 0, 0, 0.2505], ["Zn", "3a", 0, 0, 0], ["Ga", "3b", 0, 0, 0.5]], "relaxed_in": "r²SCAN", "starting_structure": "a calculated one from the Alexandria database"}, "ground_state": {"method": "r²SCAN", "program": "dft", "energy_above_hull_meV_per_atom": 42, "magnetic_order": "none"}, "notes_on_the_results": {"notes": ["The free electrons' plasma energy is 4.56 eV (4.4 across c and 4.8 along c). The mean ε₁ first rises through zero at 2.24 eV, but with an ε₂ of 5.4 that is too damped to count as a plasmon. The lowest zero that is sharp, or has little loss, is the plasmon at 7.28 eV. By axis, the lowest plasmons are: 7.29 eV (a zero at 2.25 eV is too damped) across c and 7.27 eV (a zero at 2.22 eV is too damped) along c.", "Up to 8 eV, the mean ε₂ of the transitions between bands has local peaks of 8.6 at 2.6 eV, 5.3 at 4.8 eV and 3.4 at 7.7 eV. It is already over 1 at 0.3 eV, the lowest energy that is looked at, so no onset is given. A clear window, in which it stays under 1 just above the plasmon, is looked for only where the plasmon lies under 5 eV.", "At 633 nm, depending on the polarisation, it reflects 65% across c and 61% along c, a contrast of 4 points.", "Between 0.5 and 5 eV, a small sphere of it in water absorbs with its most prominent peak at 3.84 eV, where its cross-section for each volume is 103 μm² per μm³ and ε is −2.1 + 3.4i. The sphere's plasmon needs ε₁ near −3.5 and a small ε₂.", "From 4.71 eV to 4.78 eV, ε₁ is negative for one polarisation and positive for another. But to count as hyperbolic it has to be larger in size than ε₂ in both, and no such range is 0.05 eV wide. Within that stretch it comes nearest at 4.73 eV, where ε is −0.09 + 5.1i across c and 0.06 + 4.8i along c."]}, "run_times": {"this_property": ["r²SCAN single point with independent-particle optics (8 atoms, 338 k-points, 169-point k-mesh for the optics, 129 bands, k·p interpolation between the k-points): 71 s on 4 vCPUs (AMD EPYC)."]}}